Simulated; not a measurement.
{"formula": "Ag2GeTe2S", "space_group": "Cmc2_1", "property": "point defect", "of": {"defect": "Ag vacancy"}, "method": {"name": "HSE06 supercell at one k-point, with the atoms held where r²SCAN+rVV10 left them after a search in PBEsol, and corrected for its size", "program": "VASP 6.6.1, with our DFT code for the band gap and the permittivities, and pydefect 0.10.1 for the correction"}, "notes": ["A shallow level's depth isn't the hybrid's own, since the model takes its mass and permittivity from the study in r²SCAN.", "The remaining notes are on the crystal's structure and ground state.", "r²SCAN+rVV10 puts Cu's and Ag's filled d levels too high, so such a compound's gap is typically 0.6 to 1.1 eV too narrow, and can close."], "caution": "Some of these results are doubtful; see the notes after them.", "structure": {"cell": {"a": 13.102, "b": 7.352, "c": 6.824}, "sites": [["Ag", "8b", 0.1386, 0.1679, 0], ["Ge", "4a", 0, 0.355, 0.4977], ["Te", "8b", 0.1633, 0.1932, 0.3988], ["S", "4a", 0, 0.3616, 0.8517]], "relaxed_in": "r²SCAN+rVV10", "starting_structure": "a calculated one from the Alexandria database"}, "values": {"host_band_gap_eV": 0.68, "stable_charges": [0, -1], "transition_levels": [{"charges": "0/-1", "above_valence_band_eV": 0.05, "below_conduction_band_eV": 0.63, "kind": "shallow acceptor"}]}, "ground_state": {"method": "r²SCAN+rVV10", "program": "our DFT code", "energy_above_hull_meV_per_atom": 59, "magnetic_order": "none"}, "notes_on_the_results": {"notes": ["Charges from +1 to −1 were calculated, in a supercell of 48 atoms whose images lie 10.0 Å apart. There, at one mean-value k-point, away from Γ, VASP relaxed six defect structures with PBEsol, and then, with r²SCAN+rVV10, the best at each charge that the defect held. A relaxation stops, often at its first step in the second functional, once it is predicted to gain under 4 meV more in the first or 8 meV in the second, and that gain is counted. One that runs out of steps may have up to 50 meV left. The size correction (after Kumagai and Oba) uses a static permittivity of 12.4 to 16.2 by axis, from our DFT code's perturbation theory with r²SCAN. That functional gives this crystal a direct gap of only 0.48 eV, so the permittivity is a rough one, from a coarse k-mesh that avoids the points of high symmetry.", "VASP then ran HSE06 on two of the defect's structures and on the perfect cell, with the atoms held. Those are the states that were stable in r²SCAN or might become so, and the hybrid hasn't tested any other charge. The valence-band top is the perfect cell's highest level, moved by r²SCAN's step from its k-point to the true top, and the gap of 0.7 eV is HSE06's by our DFT code. These values leave out spin–orbit coupling, which narrows the ground state's gap by 0.03 eV.", "As the Fermi level rises through the gap, the defect's charge goes from 0 to −1. (0/−1) is shallow: no deeper state of its hole was found, and a hydrogen-like model with a calculated band mass of 0.75 free-electron masses binds it by roughly 0.052 eV. No positive state was found to be stable in the gap.", "Counting from the valence-band top, the study from r²SCAN+rVV10's energies, in the same gap, has (0/−1) shallow, about 0.052 eV from the valence-band top by a hydrogen-like model.", "At a charge of −1, its nearest S (at first 2.52 Å away) moves about 0.15 Å inwards, and its 3 nearest Te (at first 2.75 to 2.87 Å away) move about 0.3 Å inwards.", "In HSE06 some of the charge is in a band at a charge of 0, so that state is left out.", "These further numbers aren't settled. A state at a charge of 0 isn't counted, since some of the charge is in a band. If it is counted, then by HSE06's own states, at 0 and −1, (0/−1) lies 0.01 eV above the valence-band top. The energy of so spread a hole depends on the cell. At its one k-point, the perfect crystal's highest filled level lies 0.20 eV below the valence-band top, and the hole gains up to 0.10 eV by exchange with itself."], "on_the_method": {"known_error": "This sort of defect wasn't checked systematically, but donors' levels deeper than 0.1 eV were 0.3 eV from measured ones on average, and anion vacancies' 0.5 eV."}}, "run_times": {"this_property": ["Our DFT code, r²SCAN single point, 2 runs (12 atoms): 17 s (36 k-points) and 28 s (120 k-points) on 4 vCPUs (AMD EPYC).", "Our DFT code, r²SCAN single point with band energies, 2 runs (12 atoms, 72 k-points): 29 s (bands at 22 k-points) and 3.0 min (bands at 86 k-points) on 4 vCPUs (AMD EPYC).", "Our DFT code, HSE06 single point with band energies, 2 runs (12 atoms, 48 k-points): 3.8 min (bands at 4 k-points) and 3.8 min (bands at 5 k-points) on 16 vCPUs (AMD EPYC).", "Our DFT code, HSE06 single point (12 atoms, 48 k-points): 2.4 min on 16 vCPUs (AMD EPYC).", "Our DFT code, r²SCAN single point with band energies (12 atoms, 64 k-points, bands at 4 k-points): 19 s on 4 vCPUs (AMD EPYC).", "Our DFT code, r²SCAN DFPT permittivity and Born charges with their ground state (12 atoms, 36 k-points): 4.6 min on 16 vCPUs (AMD EPYC).", "Our DFT code, r²SCAN DFPT Γ-point phonons with their ground state (12 atoms, 36 k-points): 36 min on 16 vCPUs (AMD EPYC).", "pydefect, finite-size charge corrections, 6 runs: 2 to 3 s each on 4 vCPUs, summing to 16 s.", "Its runs, timed or not, include those on the perfect crystal, and the semilocal search for the defect's structures."]}}